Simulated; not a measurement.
{"formula": "HfTiP2", "space_group": "P6_3mc", "property": "optical response and colour of a metal", "method": {"name": "r²SCAN", "program": "dft", "known_error": "In our tests on 21 metals, its reflectance near 633 nm missed the measured one by 4 percentage points in the median, but by 19 to 28 in copper, TiN and AuAl₂, and in an earlier test by 38 in VN."}, "notes": ["The spectrum is that of independent particles, without local fields or spin–orbit coupling. The free electrons' damping isn't calculated, but taken as 0.1 eV. The transitions between bands are smeared by 0.1 eV, and their lifetimes, which would smooth peaks and dips, are left out.", "A reflectance is a flat surface's at normal incidence, and the colour is that of its mirror reflection in daylight. They and ε are means over polarisations. The film is free-standing and has that mean ε, and the sunlight is AM1.5G. The sphere is far smaller than the wavelength, and a value for a range is a mean over photon energy.", "The lowest plasmon is taken as the first energy at which ε₁ rises through zero with an ε₂ under 2, or under 5 if that zero is sharp. The strongest peak of energy loss can lie far higher. Over 8 eV ε₁ often grazes zero, so the plasmon can be many eV wide, and another zero could have counted. Its energy hasn't been tested against measurement."], "values": {"unscreened_plasma_energy_of_free_electrons_eV": 2.93, "least_unscreened_plasma_energy_over_polarisations_eV": 2.19, "polarisation_of_plasmon_and_onset": "across c", "lowest_plasmon_eV": 19.7, "interband_onset_eV": null, "reflectance_percent": {"450 nm": 44, "550 nm": 48, "633 nm": 53, "650 nm": 55}, "permittivity_at_633_nm": {"ε1": -2.4, "ε2": 18}, "interband_ε2": {"0.5 eV": 50, "0.75 eV": 44, "1 eV": 37, "1.25 eV": 27, "1.5 eV": 26, "2 eV": 17, "3 eV": 11, "5 eV": 9.6}, "plasmonic_quality_−ε1/ε2_at_633_nm": 0.13, "colour_CIELAB": {"L*": 75, "a*": 2, "b*": 5, "C*": 5}, "sunlight_absorbed_by_an_opaque_piece_percent": 46, "daylight_through_a_10_nm_film_percent": 29, "width_of_hyperbolic_range_eV": 0.0, "absorption_of_a_small_sphere_in_water_um2_per_um3": {"400 to 700 nm": 16, "700 to 1350 nm": 5.3}, "mean_interband_ε2_from_800_to_2500_nm": 36}, "structure": {"cell": {"a": 3.591, "c": 12.001}, "sites": [["Hf", "2b", "1/3", "2/3", 0], ["Ti", "2b", "1/3", "2/3", 0.2673], ["P", "2a", 0, 0, 0.3757], ["P", "2b", "1/3", "2/3", 0.6382]], "relaxed_in": "r²SCAN", "starting_structure": "a calculated one from the Open Quantum Materials Database"}, "ground_state": {"method": "r²SCAN", "program": "dft", "energy_above_hull_meV_per_atom": 5, "magnetic_order": "none"}, "notes_on_the_results": {"notes": ["The free electrons' plasma energy is 2.93 eV (3.2 across c and 2.2 along c). The plasmon is given for light polarised across c, where the crystal conducts best. That polarisation's ε₁ first rises through zero at 1.42 eV, but with an ε₂ of 18 that is too damped to count as a plasmon. The lowest zero that is sharp, or has little loss, is the plasmon at 19.70 eV.", "For light polarised across c, the ε₂ of the transitions between bands is already over 1 at 0.3 eV, the lowest energy that is looked at, so no onset is given. A clear window, in which it stays under 1 just above the plasmon, is looked for only where the plasmon lies under 5 eV.", "At 633 nm, by axis, ε is 0.63 + 15i across c and −8.6 + 25i along c. Depending on the polarisation, it reflects 48% across c and 64% along c, a contrast of 17 points by the unrounded values.", "The absorption of a small sphere of it in water has no strong, clear peak between 0.5 and 5 eV, but rises to 50 μm² per μm³ by 5 eV. The sphere's plasmon needs ε₁ near −3.5 and a small ε₂.", "From 1.64 eV to 3.13 eV, ε₁ is negative for one polarisation and positive for another, and that is the widest of several such stretches. But to count as hyperbolic it has to be larger in size than ε₂ in both, and no such range is 0.05 eV wide. Within that stretch it comes nearest at 2.44 eV, where ε is 3.6 + 12i across c and −4.9 + 17i along c."]}, "run_times": {"this_property": ["r²SCAN single point with independent-particle optics (8 atoms, 576 k-points, 111 bands, k·p interpolation between the k-points): 74 s on 4 vCPUs (AMD EPYC)."]}}